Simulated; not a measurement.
{"formula": "Tl2SrMgCl6", "space_group": "R-3", "property": "refractive index and optical absorption", "method": {"name": "r²SCAN with spin–orbit coupling, by independent particles, with the shift that would give HSE06's gap without the coupling, and without excitons, local fields or phonons", "program": "dft", "known_error": "In our tests it missed 15 measured gaps of compounds of Tl, Pb or Bi by 0.4 eV on average, mostly too low, and eight refractive indices were 4% too high."}, "notes": ["Each transition is smeared by 0.1 eV, which limits how well an onset is placed.", "In our tests on five halides of Tl or Pb, HSE06's gap with the coupling was 0.4 to 1.0 eV narrower than the measured one.", "The remaining notes are on the crystal's structure and ground state.", "Without spin–orbit coupling, the gap in r²SCAN+rVV10 of a halide of Tl or Pb is typically about 10% too narrow.", "With spin–orbit coupling a gap in r²SCAN+rVV10 is usually too narrow, so it needn't be nearer the real one than the gap without."], "structure": {"cell": {"a": 7.505, "c": 17.266}, "sites": [["Tl", "6c", 0, 0, 0.2644], ["Sr", "3a", 0, 0, 0], ["Mg", "3b", 0, 0, 0.5], ["Cl", "18f", 0.032, 0.4393, 0.2493]], "relaxed_in": "r²SCAN+rVV10", "starting_structure": "a calculated one from the Alexandria database"}, "values": {"refractive_index_at_long_wavelengths": 1.85, "electronic_permittivity": 3.43, "refractive_index_at_589_nm": 1.9, "refractive_index_at_589_nm_by_polarisation": {"across c": 1.9, "along c": 1.88}, "birefringence_at_long_wavelengths": 0.021, "birefringence_at_589_nm": 0.022, "abbe_number": 27, "onset_of_direct_absorption_at_1_per_μm_eV": 4.93, "onset_above_band_gap_eV": 0.01, "onset_of_direct_absorption_at_10_per_μm_eV": 5.03, "direct_absorption_at_589_nm_per_μm": 0, "efficiency_of_an_ideal_solar_cell_0.5_μm_thick_by_direct_absorption_percent": 0.0}, "ground_state": {"method": "r²SCAN+rVV10", "program": "dft", "energy_above_hull_meV_per_atom": 42, "magnetic_order": "none"}, "notes_on_the_results": {"notes": ["Every transition is moved up by 0.56 eV, which without the coupling would make the least direct gap 5.27 eV, as in HSE06. The coupling narrows r²SCAN's least direct gap by 0.34 eV, to 4.37 eV, which the shift makes 4.93 eV. It narrows r²SCAN's band gap by 0.34 eV, and the same change turns the 5.27 eV in HSE06 into 4.93 eV.", "Up to 12 eV, the mean ε₂, smoothed by 0.1 eV, has peaks of 4.0 at 6.4 eV, 4.2 at 7.3 eV and 4.6 at 10.7 eV.", "Without the coupling, by the same functional and shift, absorption would reach 1 per μm at 5.27 eV, which is at its band gap of 5.27 eV; the index at 589 nm would be 1.88; the Abbe number would be 30.0; a film's efficiency would be 0.0%."]}, "run_times": {"this_property": ["r²SCAN single point, 2 runs (10 atoms): 7 s (5×5×5 k-mesh) and 10 s (50 k-points) on 4 vCPUs (Intel Xeon).", "r²SCAN single point with band energies, 3 runs (10 atoms, 50 k-points): from 7 s (bands at 15 k-points) to 10 s (bands at 41 k-points) on 4 vCPUs (Intel Xeon), summing to 25 s.", "HSE06 single point with band energies (10 atoms, 3×3×3 k-mesh, bands at 4 k-points): 16 s on 16 vCPUs (Intel Xeon).", "r²SCAN+SOC single point with band energies (10 atoms, 50 k-points, with a search for the band edges over many further k-points): 9 s on 16 vCPUs (Intel Xeon).", "r²SCAN+SOC single point with independent-particle optics (10 atoms, 4×4×4 k-mesh, 12×12×12 k-mesh for the optics, 200 bands): 4.8 min on 16 vCPUs (Intel Xeon).", "r²SCAN single point with independent-particle optics (10 atoms, 4×4×4 k-mesh, 12×12×12 k-mesh for the optics, 100 bands): 36 s on 16 vCPUs (Intel Xeon).", "r²SCAN single point with independent-particle optics (10 atoms, 4×4×4 k-mesh, 100 bands, k·p interpolation between the k-points): 62 s on 4 vCPUs (Intel Xeon).", "Together these used 1.7 vCPU-hours."]}}